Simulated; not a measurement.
{"formula": "Tl2MnGaSe4", "space_group": "I-4", "property": "orbital make-up of the electronic states", "method": {"name": "r²SCAN+rVV10, with Löwdin's projections of the states", "program": "our DFT code", "known_error": "In our tests on 61 crystals, our DFT code and VASP agreed within 0.05 eV on a centre and 1 point on a share nine times in ten, but another choice of orbitals often changes a share by 10 to 60% of itself, and typically moves a centre by 0.1 eV, or by 0.3 for an early metal's d and 0.7 for a metal's p."}, "notes": ["Our DFT code projects the states on free atoms' orbitals, made orthogonal by Löwdin's method, and our own script averages over energy, so counts and shares are approximate.", "A shell's centre is the mean energy of the middle 80% of its filled states, over all its element's atoms, and its marks are the means around their 10% and 90% points. Its count includes its share of the bonds, so a formally empty shell has one too.", "Energies are from the valence-band top, and states are counted down to −12 eV, or −17 for Tl 6s, Tl 6p, Ga 4s, Ga 4p and Se 4p. A shell may have gaps between its marks, so its centre is a mean and needn't be a level. Weight in a distant band can pull a mark far out, and the centre too.", "The shares of the highest filled and the lowest empty state are means over any states that are degenerate with them. Those within 0.3 eV can differ, since a flatter band nearby can outweigh that state.", "The rest of the states lies in shells that aren't named, such as most elements' outer s, or in no orbital, as between the atoms. Most metals' empty p shells aren't projected on, so their neighbours' counts and shares take in part of that weight.", "These states are calculated without spin–orbit coupling, which would split Se 4p and Tl 6p.", "The remaining notes are on the crystal's structure and ground state.", "Without a U, the gap in r²SCAN+rVV10 of a compound with moments on an open d shell can be several times too narrow.", "r²SCAN+rVV10 can choose the wrong magnetic order, or give one to a crystal that really has none."], "caution": "The crystal's structure or ground state is in some doubt; see the notes after the results.", "values": {"filled_shells": {"Tl 6s": {"electrons_per_atom": 1.9, "centre_eV": -4.29, "lower_mark_eV": -5.7, "upper_mark_eV": -0.8}, "Tl 6p": {"electrons_per_atom": 1.0, "centre_eV": null, "lower_mark_eV": null, "upper_mark_eV": -1.1}, "Mn 3d": {"electrons_per_atom": 5.3, "centre_eV": -2.97, "lower_mark_eV": -4.1, "upper_mark_eV": -1.1}, "Ga 4s": {"electrons_per_atom": 1.0, "centre_eV": -7.27, "lower_mark_eV": -13.3, "upper_mark_eV": -3.8}, "Ga 4p": {"electrons_per_atom": 1.8, "centre_eV": null, "lower_mark_eV": null, "upper_mark_eV": -1.5}, "Se 4p": {"electrons_per_atom": 4.6, "centre_eV": -2.28, "lower_mark_eV": -5.2, "upper_mark_eV": -0.6}}, "shares_within_0.3_eV_of_the_valence_band_top_percent": {"Se 4p": 66, "Tl 6s": 16, "Mn 3d": 11, "Tl 6p": 2, "Ga 4p": 2, "the rest": 4}, "shares_within_0.3_eV_of_the_conduction_band_bottom_percent": {"Se 4p": 59, "Mn 3d": 24, "Tl 6p": 5, "Tl 6s": 4, "Ga 4p": 2, "Ga 4s": 1, "the rest": 5}, "shares_of_the_highest_filled_state_percent": {"Se 4p": 66, "Tl 6s": 26, "Tl 6p": 3, "Mn 3d": 1, "Ga 4p": 1, "the rest": 2}, "shares_of_the_lowest_empty_state_percent": {"Se 4p": 53, "Mn 3d": 27, "Tl 6p": 6, "Tl 6s": 3, "Ga 4p": 3, "Ga 4s": 1, "the rest": 6}}, "structure": {"cell": {"a": 7.388, "c": 7.801}, "sites": [["Tl", "2a", 0, 0, 0], ["Tl", "2c", 0, 0.5, 0.25], ["Mn", "2b", 0, 0, 0.5], ["Ga", "2d", 0, 0.5, 0.75], ["Se", "8g", 0.1625, 0.2617, 0.6045]], "relaxed_in": "r²SCAN+rVV10", "starting_structure": "a calculated one from the Alexandria database"}, "ground_state": {"method": "r²SCAN+rVV10", "program": "our DFT code", "energy_above_hull_meV_per_atom": 71, "magnetic_order": "antiferromagnetic", "kind_of_order_is_decided_in_this_method": false}, "notes_on_the_results": {"notes": ["Part of Tl 6p lies far down, among the s bands, which pull its lower mark down to −12.8 eV, and can pull its centre too, which comes out at −4.03 eV, so neither is given as a value.", "Part of Ga 4p lies far down, among the s bands, which pull its lower mark down to −12.6 eV, and can pull its centre too, which comes out at −5.82 eV, so neither is given as a value.", "The remaining notes are on the crystal's structure and ground state.", "The magnetic order is undecided, since the lowest states are too close to rank with confidence.", "The gap depends on the order: in r²SCAN+rVV10 and on the same k-points, another state, with a net moment of 4.0 μB per formula unit, has a gap that is 0.15 eV narrower.", "In its magnetic order, a distortion strains the crystal by up to 0.2% and shifts atoms by up to 0.05 Å, which is averaged out in the structure that is given.", "The ground state's band edges weren't searched for again with spin–orbit coupling, so its gap with that may be too wide."]}, "run_times": {"this_property": ["Our DFT code, r²SCAN+rVV10 single point with density of states (32 atoms, 45 k-points, 270-point k-mesh for the density of states, spin-polarised): 31 min on 16 vCPUs (Intel Xeon)."]}}